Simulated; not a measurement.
{"formula": "Zr8Co2Rh", "space_group": "C2/m", "property": "relaxed structure and formation energy", "method": {"name": "r²SCAN", "program": "dft", "known_error": "On alloys and other crystals with few anions or none in our tests, it missed measured formation enthalpies by 0.05 eV per atom and volumes by 1.5% on average. Its competing phases and elements may have used any of our builds. Put on one zero, their energies agreed within 0.13 meV per atom in nine of ten, but about one magnetic run in fifty ended in another state."}, "notes": ["A learned potential took the relaxation's first steps, and DFT finished it. No distortion of lower symmetry was looked for, except any that an order of spins or orbitals brings, so the crystal may be unstable against one.", "The hull is built from a list of measured and predicted phases of these elements, in the same method. Most of those were relaxed by a learned potential and then loosely by DFT, which in a few left the potential's cell as it was.", "In our tests the cohesive energies of 22 transition metals missed by 0.4 eV per atom on average, and a compound carries its elements' errors in proportion.", "The states at the Fermi level are averaged over about 0.1 eV.", "A label such as Zr1 counts that element's sites, in the structure's order.", "The formation energy is relative to ω-Zr (lower in r²SCAN than its usual form), ferromagnetic fcc Co (lower in r²SCAN than its usual form) and fcc Rh.", "Our list of phases has no other structure of this formula, so none was compared.", "r²SCAN puts the magnetic metals Cr, Fe and Co too low in energy beside many of their compounds, so one that has been made can seem unstable, most of all where that element is among its competing phases. In our tests, the formation energies of CoSb, Co₂P, Zr₂Co, HfCo₂, FeGe, FeSi and Cr₃Si lay about 0.1 to 0.2 eV per atom above measured ones, but those of Pt's alloys with Cr or Fe (CrPt₃, FePt, FePt₃ and Fe₃Pt) lay about as far below."], "structure": {"cell": {"a": 16.637, "b": 4.648, "c": 5.999, "beta": 110.15}, "sites": [["Zr", "4i", 0.0927, 0, 0.4782], ["Zr", "4i", 0.1777, 0, 0.0135], ["Zr", "4i", 0.2997, 0, 0.6535], ["Zr", "4i", 0.4686, 0, 0.2234], ["Co", "4i", 0.3312, 0, 0.2624], ["Rh", "2a", 0, 0, 0]], "relaxed_in": "r²SCAN", "before_relaxation": {"source": "a calculated one from the Alexandria database", "space_group": "C2/m", "cell": {"a": 16.686, "b": 4.664, "c": 6.021, "beta": 109.77}, "sites": [["Zr", "4i", 0.0928, 0, 0.4797], ["Zr", "4i", 0.177, 0, 0.0136], ["Zr", "4i", 0.2982, 0, 0.6529], ["Zr", "4i", 0.4705, 0, 0.2255], ["Co", "4i", 0.331, 0, 0.2616], ["Rh", "2a", 0, 0, 0]]}}, "values": {"formation_energy_eV_per_atom": -0.211, "energy_above_hull_meV_per_atom": 66, "cohesive_energy_eV_per_atom": 5.7, "band_gap_eV": 0.0, "states_at_fermi_level_per_eV_per_atom": 0.65, "unenhanced_sommerfeld_coefficient_mJ_per_K2_per_mol_of_atoms": 1.54, "density_g_per_cm3": 7.25, "volume_Å3_per_atom": 19.79, "magnetic_order": "none", "dimensions_of_bonding": 3, "is_polar": false, "nearest_neighbours_Å": {"Zr–Co": 2.38, "Zr–Rh": 2.75}, "neighbours": {"Zr1": "1 Rh at 2.75 Å, 2 Co at 2.84 Å and 10 Zr at 3.03 to 3.53 Å", "Zr2": "3 Co (1 at 2.47 and 2 at 2.83 Å), 1 Rh at 2.93 Å and 9 Zr at 3.00 to 3.53 Å", "Zr3": "1 Co at 2.57 Å and 11 Zr at 3.00 to 3.67 Å [3 more Co at 3.34 to 3.51 Å]", "Zr4": "1 Co at 2.38 Å, 2 Rh at 2.82 Å and 10 Zr at 3.12 to 3.67 Å", "Co": "7 Zr at 2.38 to 2.84 Å", "Rh": "8 Zr (2 at 2.75, 4 at 2.82 and 2 at 2.93 Å) [cube]"}, "lowest_mixture_of_other_formulas": [{"formula": "ZrCo", "space_group": "Pm-3m", "share_of_atoms": 0.364, "formation_energy_eV_per_atom": -0.318, "structure_is_from": "the Materials Project"}, {"formula": "Zr", "share_of_atoms": 0.333}, {"formula": "Zr7Rh3", "space_group": "P6_3mc", "share_of_atoms": 0.303, "formation_energy_eV_per_atom": -0.532, "structure_is_from": "Alexandria"}], "energy_above_that_mixture_meV_per_atom": 66}, "notes_on_the_results": {"notes": ["No lower state came from starting with parallel or opposed spins."]}, "run_times": {"relaxation_and_ground_state": ["The learned potential PET-OMat, first guess at the structure, which DFT may not use (11 atoms): 9 s on 4 vCPUs (Intel Xeon).", "r²SCAN single point, 4 runs (11 atoms): from 14 s (240 k-points, light settings) to 18 s (48 k-points, spin-polarised) on 4 vCPUs (AMD EPYC), summing to 63 s.", "r²SCAN single point, 9 runs: from 14 s (11 atoms, 243 k-points, spin-polarised, light settings) to 1.7 min (22 atoms, 120 k-points, spin-polarised, light settings) on 16 vCPUs, summing to 5.2 min.", "r²SCAN relaxation (11 atoms, 200 k-points, 9 steps): 22 s on 16 vCPUs (AMD EPYC).", "r²SCAN single point with band energies (11 atoms, 243 k-points, bands at 338 k-points): 21 s on 16 vCPUs (AMD EPYC).", "Together these used 99 vCPU-minutes."]}}